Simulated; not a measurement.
{"formula": "Ni4GeSi3", "space_group": "P2_1/m", "property": "core-level shift in X-ray photoemission", "of": {"line": "Ni 2p", "reference": "NiAl, in space group 221"}, "method": {"name": "r²SCAN without spin–orbit coupling, with a core electron lifted to the Fermi level on one atom in a supercell of 64 atoms, and the valence electrons relaxed (ΔSCF). Our own script subtracts the reference crystal's result", "program": "VASP 6.6.1", "known_error": "In our tests on 43 lines of metals it missed the measured shifts by 0.3 eV on average, and Pd's and Pt's in intermetallics were about 0.6 too high."}, "notes": ["The sites of Ni are numbered as the structure lists them, and a value without a site is the mean over its atoms.", "A positive shift is a higher binding energy than the reference's. The initial-state part is from the level's depth in the ground state, and the screening part is positive where the hole is screened less well than in the reference. Satellites, vibrations and surfaces are left out.", "The level's depth is from the crystal's own cell, and the screening part from two runs of the supercell with the same settings, with the hole and without. There the hole's atom is a species of its own, and the others may have softer PAW files.", "The reference was calculated at its measured structure."], "structure": {"cell": {"a": 5.175, "b": 3.358, "c": 11.275, "beta": 90.07}, "sites": [["Ni", "2e", 0.0057, 0.25, 0.0925], ["Ni", "2e", 0.0125, 0.25, 0.592], ["Ni", "2e", 0.4964, 0.25, 0.6533], ["Ni", "2e", 0.5126, 0.25, 0.1521], ["Ge", "2e", 0.1838, 0.25, 0.2921], ["Si", "2e", 0.183, 0.25, 0.7939], ["Si", "2e", 0.6801, 0.25, 0.9586], ["Si", "2e", 0.6818, 0.25, 0.4604]], "relaxed_in": "r²SCAN", "starting_structure": "an ordered model of a disordered alloy, made by putting other elements into a structure from the Materials Project or the Crystallography Open Database and relaxing it with the learned potential PET-OMat"}, "values": {"binding_energy_from_the_fermi_level_eV": 853.47, "binding_energy_shift_eV": 0.67, "initial_state_part_eV": 0.65, "screening_part_eV": 0.03, "binding_energy_from_the_fermi_level_by_site_eV": {"Ni1": 853.47, "Ni2": 853.41, "Ni3": 853.5, "Ni4": 853.52}, "binding_energy_shift_by_site_eV": {"Ni1": 0.67, "Ni2": 0.61, "Ni3": 0.7, "Ni4": 0.72}, "initial_state_part_by_site_eV": {"Ni1": 0.64, "Ni2": 0.59, "Ni3": 0.67, "Ni4": 0.69}, "screening_part_by_site_eV": {"Ni1": 0.03, "Ni2": 0.02, "Ni3": 0.03, "Ni4": 0.03}, "counted_from": "the Fermi level", "reference_counted_from": "the Fermi level"}, "ground_state": {"method": "r²SCAN", "program": "our DFT code", "energy_above_hull_meV_per_atom": 23, "magnetic_order": "none"}, "run_times": {"this_property": ["VASP, r²SCAN ground state with its core levels, 2 runs: 33 s (2 atoms, 8,788 k-points) and 12 min (16 atoms, 462 k-points) on 16 vCPUs.", "VASP, r²SCAN ΔSCF core-level binding energy from a ground state and a core-hole run, 5 runs: from 3.7 min (32 atoms, 4×4×4 k-mesh) to 35 min (64 atoms, 30 k-points) on 16 vCPUs, summing to 87 min.", "Together these used 27 vCPU-hours.", "Its runs, timed or not, include those on its reference."]}}